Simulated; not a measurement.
{"formula": "Cu7Ag", "space_group": "Fm-3m", "property": "dilute substitutional solute", "of": {"solute": "Sn"}, "method": {"name": "r²SCAN supercell, relaxed in a fixed cell and corrected for its strain", "program": "dft", "known_error": "In pure non-magnetic metals, plain r²SCAN missed 22 measured heats of solution by 0.13 eV on average and up to 0.5, 32 changes of volume by 0.6 Å³ and up to 3.8, with transition metals' the worst, and 18 bindings with a vacancy by 0.07 eV and up to 0.2, and all three heats at saturation were 0.3 to 0.7 eV too high; no compound was checked."}, "notes": ["One atom of Sn took the place of one of Ag or Cu in a supercell of 64 atoms that repeats every 10.3 Å, and the atoms were relaxed in the fixed cell. Each of three unlike sites was calculated.", "No site between the atoms was calculated. Each relaxation kept its starting symmetry, so a lower form with less would have been missed. Zero-point motion and the entropy of vibrations are left out.", "An element's sites are numbered in the order in which the structure lists them."], "values": {"replaces": "Ag", "heat_of_solution_from_its_element_eV": 0.06, "chemical_potential_of_the_replaced_atom_for_that_heat_from_its_element_eV": 0.0, "heat_of_solution_at_saturation_eV": 0.06, "change_of_volume_Å3_per_solute_atom": 4.1}, "structure": {"cell": {"a": 7.315}, "sites": [["Cu", "4a", 0, 0, 0], ["Cu", "24d", 0, 0.25, 0.25], ["Ag", "4b", 0.5, 0.5, 0.5]], "relaxed_in": "r²SCAN", "starting_structure": "an ordered model of a disordered alloy, made by putting other elements into a structure from the Materials Project or the Crystallography Open Database and relaxing it with the learned potential PET-OMat"}, "ground_state": {"method": "r²SCAN", "program": "dft", "energy_above_hull_meV_per_atom": 71, "magnetic_order": "none"}, "notes_on_the_results": {"notes": ["Its heat of solution on Ag is 0.06 eV, counted from grey Sn (space group Fd-3m). That is for the growth of the host that favours the solute most, with a chemical potential, counted from the element at 0 K, of 0.00 eV for Ag, in equilibrium with elemental Cu. It would be 0.11 eV on Cu1 and 0.48 eV on Cu2, in the growth that favours each. None of the compounds of Sn that were calculated would form first in that growth, so the heat at saturation is the same. The higher that is, the less dissolves. The host lies 71 meV per atom above its competing phases, which set the chemical potentials. Its own atoms' are on average that much higher, and one element's may be several times that, which would shift the heats. r²SCAN puts grey tin about 0.1 eV too low beside the metal, which raises a heat that is counted from it.", "Relaxing moves the nearest atoms: 12 Cu by 0.02 Å outwards on average. By the cell's stress and the host's bulk modulus, each atom of Sn would swell the crystal by 4.1 Å³, or 33% of a mean atom's volume. No moment was put on the solute.", "The remaining notes are on the crystal's structure and ground state.", "Another structure of this formula, one from OQMD in space group Pmmm, lies 20 meV per atom below the crystal."]}, "run_times": {"this_property": ["Choice of a supercell: 3 s on 16 vCPUs (AMD EPYC).", "r²SCAN single point, 3 runs (8 atoms, 12×12×12 k-mesh): 7 to 14 s each on 4 vCPUs (AMD EPYC), summing to 35 s.", "r²SCAN single point, 6 runs (64 atoms): from 37 s (3×3×3 k-mesh, spin-polarised) to 2.2 min (6×6×6 k-mesh) on 16 vCPUs (AMD EPYC), summing to 6.5 min.", "r²SCAN relaxation in a fixed cell, 6 runs (64 atoms, 3×3×3 k-mesh): from 24 s (4 steps) to 65 s (5 steps) on 16 vCPUs, summing to 3.6 min.", "Together these used 2.7 vCPU-hours.", "Its runs, timed or not, include those on the perfect crystal, but not any shared ones behind its elements' energies and its competing phases."]}}